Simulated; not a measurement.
{"formula": "Ca2PbSnS4", "space_group": "P2/m", "property": "relaxed structure and formation energy", "method": {"name": "r²SCAN", "program": "dft", "known_error": "On compounds other than oxides and halides in our tests, it missed measured formation enthalpies by 0.06 eV per atom and volumes by 1.6% on average. Its competing phases and elements may have used any of our builds. Put on one zero, their energies agreed within 0.13 meV per atom in nine of ten, but about one magnetic run in fifty ended in another state."}, "notes": ["A learned potential took the relaxation's first steps, and DFT finished it. No distortion of lower symmetry was looked for, except any that an order of spins or orbitals brings, so the crystal may be unstable against one.", "The values with spin–orbit coupling rest on a further run, with no atom moved. All the others leave it out. In our tests on four compounds of Pb, formation energies lay 0.12 eV per atom below measured enthalpies on average without the coupling, and 0.03 below with it.", "The hull is built from a list of measured and predicted phases of these elements, in the same method. Most of those were relaxed by a learned potential and then loosely by DFT, which in a few left the potential's cell as it was.", "Without spin–orbit coupling, which lowers free atoms of Tl, Pb, Bi and Po, the cohesive energy is too high.", "A label such as Ca1 counts that element's sites, in the structure's order.", "Through its 6 S, Ca1 shares edges with 6 Ca, 4 Pb and 2 Sn, and corners with 6 Sn. Through its 6 S, Ca2 shares edges with 6 Ca, 2 Pb and 4 Sn, and corners with 6 Pb. Through its 6 S, Pb shares edges with 6 Ca, 2 Pb and 4 Sn, and corners with 6 Ca. Through its 6 S, Sn shares edges with 6 Ca, 4 Pb and 2 Sn, and corners with 6 Ca.", "The formation energy is relative to fcc Ca, fcc Pb, grey Sn and orthorhombic S₈.", "Our list of phases has no other structure of this formula, so none was compared.", "Without spin–orbit coupling, the gap in r²SCAN of a compound of Pb, Bi or Po can be far wider than the real one, as it is in PbTe and Bi₂Te₃.", "With spin–orbit coupling a gap in r²SCAN is usually too narrow, so it needn't be nearer the real one than the gap without."], "values": {"formation_energy_eV_per_atom": -1.46, "energy_above_hull_meV_per_atom": 59, "cohesive_energy_eV_per_atom": 4.22, "band_gap_eV": 1.78, "gap_is_direct": true, "least_direct_gap_eV": 1.78, "density_g_per_cm3": 4.5, "volume_Å3_per_atom": 24.65, "magnetic_order": "none", "formation_energy_with_spin_orbit_eV_per_atom": -1.423, "band_gap_with_spin_orbit_eV": 1.52, "least_direct_gap_with_spin_orbit_eV": 1.52, "dimensions_of_bonding": 3, "is_polar": false, "nearest_neighbours_Å": {"Ca–S": 2.85, "Sn–S": 2.95, "Pb–S": 2.98}, "neighbours": {"Ca1": "6 S at 2.87 Å [CaS₆ octahedron]", "Ca2": "6 S at 2.85 Å [CaS₆ octahedron]", "Pb": "6 S at 2.98 Å [PbS₆ octahedron, angles 87 to 93°]", "Sn": "6 S at 2.95 Å [SnS₆ octahedron, angles 87 to 93°]", "S1": "3 Ca (2 at 2.85 and 1 at 2.87 Å), 1 Sn at 2.95 Å and 2 Pb at 2.98 Å", "S2": "3 Ca (1 at 2.85 and 2 at 2.87 Å), 2 Sn at 2.95 Å and 1 Pb at 2.98 Å"}, "lowest_mixture_of_other_formulas": [{"formula": "CaS", "space_group": "Fm-3m", "share_of_atoms": 0.5, "formation_energy_eV_per_atom": -2.461, "structure_is_from": "the Materials Project"}, {"formula": "PbSnS2", "space_group": "Pmc2_1", "share_of_atoms": 0.5, "formation_energy_eV_per_atom": -0.577, "structure_is_from": "the Materials Project"}], "energy_above_that_mixture_meV_per_atom": 59}, "structure": {"cell": {"a": 7.094, "b": 4.097, "c": 7.186, "beta": 109.22}, "sites": [["Ca", "1a", 0, 0, 0], ["Ca", "1e", 0.5, 0.5, 0], ["Pb", "1f", 0, 0.5, 0.5], ["Sn", "1g", 0.5, 0, 0.5], ["S", "2m", 0.2576, 0, 0.7644], ["S", "2n", 0.2487, 0.5, 0.2377]], "relaxed_in": "r²SCAN", "before_relaxation": {"source": "a calculated one from the Alexandria database", "space_group": "P2/m", "cell": {"a": 7.125, "b": 4.115, "c": 7.209, "beta": 109.25}, "sites": [["Ca", "1a", 0, 0, 0], ["Ca", "1e", 0.5, 0.5, 0], ["Pb", "1f", 0, 0.5, 0.5], ["Sn", "1g", 0.5, 0, 0.5], ["S", "2m", 0.2578, 0, 0.7649], ["S", "2n", 0.2486, 0.5, 0.2373]]}}, "notes_on_the_results": {"notes": ["No moments survive from a start with parallel spins.", "The band gap is direct, at the zone-boundary point k = (0, 0, 0.5). Here k is in the reciprocal axes of the conventional cell."]}, "run_times": {"relaxation_and_ground_state": ["The learned potential PET-MAD, first guess at the structure, which DFT may not use (8 atoms): 17 s on 4 vCPUs (Intel Xeon).", "r²SCAN single point, 2 runs (8 atoms): 7 s (32 k-points) and 17 s (54 k-points, spin-polarised) on 4 vCPUs (Intel Xeon).", "r²SCAN relaxation (8 atoms, 54 k-points, 5 steps): 15 s on 4 vCPUs (Intel Xeon).", "r²SCAN relaxation (8 atoms, 224 k-points, 3 steps): 11 s on 16 vCPUs (Intel Xeon).", "r²SCAN single point with band energies, 2 runs (8 atoms, 54 k-points): 10 s (bands at 33 k-points) and 20 s (bands at 114 k-points) on 4 vCPUs (Intel Xeon).", "r²SCAN+SOC single point with band energies, 2 runs (8 atoms, 32 k-points): 8 s (with a search for the band edges over many further k-points) and 9 s (bands at 12 k-points) on 16 vCPUs (Intel Xeon).", "Together these used 13 vCPU-minutes."]}}